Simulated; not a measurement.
{"material": "Cd₀.₀₆₂₅Mg₀.₉₃₇₅S/Ge₀.₉₃₇₅Sn₀.₀₆₂₅ on Ge₀.₉₃₇₅Sn₀.₀₆₂₅(110)", "family": "junctions between semiconductors of different families", "design": {"substrate": "Ge0.9375Sn0.0625", "face": "110", "first": "Cd0.0625Mg0.9375S", "second": "Ge0.9375Sn0.0625"}, "junction": "Cd₀.₀₆₂₅Mg₀.₉₃₇₅S/Ge₀.₉₃₇₅Sn₀.₀₆₂₅ on Ge₀.₉₃₇₅Sn₀.₀₆₂₅(110)", "substrate": "Ge0.9375Sn0.0625", "face": "110", "method": "VASP. Each layer is strained to the substrate's lattice and relaxed in r²SCAN+rVV10. Its band edges are HSE06's, plus the shift that spin–orbit coupling gives the valence edge in r²SCAN. A superlattice of the two, relaxed in r²SCAN, lines them up. An alloy's conduction edge is the centre of its lowest unfolded valley. Its valence edge comes from the centre of its cell's three top levels, split again by the standard three-band formula, with its parents' calculated splitting under this strain and the cell's own strength of spin–orbit coupling.", "check_against_measurements": {"summary": "Against 14 measured junctions between families, the barrier for holes missed by 0.38 eV on average and by up to 0.75. Ten have germanium or its tin alloy as one side, six of them from one laboratory, and all ten steps came out too large in size. Only two join a III–V to a II–VI, and both came out about 0.2 eV too small. The other two, with silicon and copper chloride, came out 0.6 eV too small, and silicon-rich layers were left out of these rules after that was seen. Ten were measured on (001), where the offset depends on the interface's make-up, and all were calculated on (110). Barriers for electrons missed by 0.34 on average, their changes were no better than predicting none, and the gaps weren't scored.", "properties": {"barrier for holes": {"bar": "missed, with values 0.38 eV off on average against a bar of 0.34, though its error in a change is 0.17 where predicting no change has 0.49", "least_change_taken_as_resolved": "0.65 eV"}}, "failed": {"barrier for electrons": "an error in a change of 0.34 eV, against a bar of 0.17 and 0.33 for predicting no change"}}, "limits": "The atoms are at rest and the interfaces abrupt. Each layer is taken as coherent and uniform, whether or not it could be grown so. This method's gaps are mostly too small, by up to about 0.3 eV in cubic III–V compounds, 0.5 in cubic II–VI ones and 0.9 in ZnO, so it can close a narrow gap that is really open. Real interfaces between families mix and dope each other, which is left out. Against the centre of the top levels in cells of 256 atoms, in r²SCAN without spin–orbit coupling, an alloy's valence edge was mostly within 0.04 eV, but up to 0.12 too low in alloys of very unlike anions, whose highest, partly localised level lay up to 0.18 above it. The small cell also mixes the valleys, so the conduction edge can lie 0.3 eV above the cell's lowest level, and is then uncertain by about 0.1.", "definition": "A barrier is the step in energy that a carrier meets in passing from the first layer into the second, as the mean of the superlattice's two interfaces. For electrons it is the second layer's conduction edge less the first's, and for holes the first layer's valence edge less the second's.", "barriers_eV": {"HSE06": {"electrons": -0.537, "holes": -3.071}, "HSE06 with spin–orbit coupling": {"electrons": -0.537, "holes": -3.168}}, "alignment_as_calculated": "of type I, with both carriers in the second layer, though its smaller barrier is near enough to zero for the method's error to change the type", "first_layer": {"material": "Cd0.0625Mg0.9375S", "cell": "one special quasirandom structure of 32 atoms", "unstrained_a_by_Vegards_law_A": 5.66, "mean_strain_in_plane_percent": 0.8, "strain_along_growth_axis_percent": -0.66, "mean_tensile_stress_in_plane_GPa": 0.7, "mean_bond_lengths_A": {"Cd–S": 2.539, "Mg–S": 2.453}, "band_gap_eV": {"HSE06": 4.196, "HSE06 with spin–orbit coupling": 4.187}, "HSE06_valleys_above_conduction_edge_eV": {"Γ": [0.0], "X": [0.53, 0.53, 0.54], "Δ": [0.73, 0.73, 0.73], "L": [1.72, 1.72, 1.78, 1.78]}, "splitting_of_top_two_valence_bands_from_its_parents_under_this_strain_eV": 0.059, "small_cells_own_highest_level_above_the_valence_edge_eV": 0.011, "structure_before_relaxing": {"cell_A": [[8.068, 0.0, 0.0], [0.0, 11.41, 0.0], [0.0, 0.0, 7.967]], "symbols": ["Cd", "S", "Mg", "S", "Mg", "S", "Mg", "S", "Mg", "S", "Mg", "S", "Mg", "S", "Mg", "S", "Mg", "S", "Mg", "S", "Mg", "S", "Mg", "S", "Mg", "S", "Mg", "S", "Mg", "S", "Mg", "S"], "positions_A": [[0.0, 0.0, 0.996], [0.0, 1.426, 2.987], [2.017, 2.852, 2.987], [2.017, 4.279, 0.996], [0.0, 0.0, 4.979], [0.0, 1.426, 6.971], [2.017, 2.852, 6.971], [2.017, 4.279, 4.979], [0.0, 5.705, 0.996], [0.0, 7.131, 2.987], [2.017, 8.558, 2.987], [2.017, 9.984, 0.996], [0.0, 5.705, 4.979], [0.0, 7.131, 6.971], [2.017, 8.558, 6.971], [2.017, 9.984, 4.979], [4.034, 0.0, 0.996], [4.034, 1.426, 2.987], [6.051, 2.852, 2.987], [6.051, 4.279, 0.996], [4.034, 0.0, 4.979], [4.034, 1.426, 6.971], [6.051, 2.852, 6.971], [6.051, 4.279, 4.979], [4.034, 5.705, 0.996], [4.034, 7.131, 2.987], [6.051, 8.558, 2.987], [6.051, 9.984, 0.996], [4.034, 5.705, 4.979], [4.034, 7.131, 6.971], [6.051, 8.558, 6.971], [6.051, 9.984, 4.979]]}, "structure_after_relaxing": {"cell_A": [[8.068, 0.0, 0.0], [0.0, 11.41, 0.0], [0.0, 0.0, 7.951]], "symbols": ["Cd", "S", "Mg", "S", "Mg", "S", "Mg", "S", "Mg", "S", "Mg", "S", "Mg", "S", "Mg", "S", "Mg", "S", "Mg", "S", "Mg", "S", "Mg", "S", "Mg", "S", "Mg", "S", "Mg", "S", "Mg", "S"], "positions_A": [[0.0, -0.022, 0.978], [0.001, 1.476, 3.029], [2.022, 2.855, 3.0], [2.015, 4.288, 1.005], [0.001, -0.014, 4.959], [0.001, 1.487, 6.889], [2.023, 2.869, 6.958], [2.019, 4.302, 4.971], [-0.002, 5.697, 0.995], [0.0, 7.146, 2.975], [2.022, 8.544, 2.992], [2.081, 9.934, 0.983], [-0.0, 5.702, 4.951], [0.0, 7.126, 6.949], [2.02, 8.522, 6.933], [2.02, 9.993, 4.97], [4.034, 0.004, 1.013], [4.034, 1.437, 3.0], [6.048, 2.854, 3.001], [6.05, 4.288, 1.007], [4.035, 0.001, 4.993], [4.035, 1.447, 6.974], [6.046, 2.869, 6.96], [6.049, 4.301, 4.972], [4.032, 5.697, 1.001], [4.032, 7.133, 2.984], [6.044, 8.54, 2.99], [5.987, 9.933, 0.983], [4.034, 5.697, 4.959], [4.034, 7.116, 6.949], [6.049, 8.523, 6.931], [6.05, 9.992, 4.967]]}}, "second_layer": {"material": "Ge0.9375Sn0.0625", "cell": "one special quasirandom structure of 32 atoms", "unstrained_a_by_Vegards_law_A": 5.705, "mean_strain_in_plane_percent": 0.0, "strain_along_growth_axis_percent": 0.15, "mean_tensile_stress_in_plane_GPa": -0.1, "mean_bond_lengths_A": {"Ge–Ge": 2.457, "Ge–Sn": 2.58}, "band_gap_eV": {"HSE06": 0.588, "HSE06 with spin–orbit coupling": 0.482}, "HSE06_valleys_above_conduction_edge_eV": {"Γ": [0.0], "L": [0.09, 0.1, 0.09, 0.07], "Δ": [0.41, 0.41, 0.39], "X": [0.53, 0.58, 0.54]}, "splitting_of_top_two_valence_bands_from_its_parents_under_this_strain_eV": 0.0, "small_cells_own_highest_level_above_the_valence_edge_eV": 0.011, "structure_before_relaxing": {"cell_A": [[8.068, 0.0, 0.0], [0.0, 11.41, 0.0], [0.0, 0.0, 8.068]], "symbols": ["Ge", "Ge", "Ge", "Ge", "Ge", "Ge", "Ge", "Ge", "Ge", "Ge", "Ge", "Ge", "Ge", "Sn", "Ge", "Ge", "Ge", "Ge", "Ge", "Ge", "Ge", "Ge", "Ge", "Ge", "Ge", "Ge", "Ge", "Ge", "Ge", "Ge", "Ge", "Sn"], "positions_A": [[0.0, 0.0, 1.009], [0.0, 1.426, 3.026], [2.017, 2.852, 3.026], [2.017, 4.279, 1.009], [0.0, 0.0, 5.043], [0.0, 1.426, 7.06], [2.017, 2.852, 7.06], [2.017, 4.279, 5.043], [0.0, 5.705, 1.009], [0.0, 7.131, 3.026], [2.017, 8.558, 3.026], [2.017, 9.984, 1.009], [0.0, 5.705, 5.043], [0.0, 7.131, 7.06], [2.017, 8.558, 7.06], [2.017, 9.984, 5.043], [4.034, 0.0, 1.009], [4.034, 1.426, 3.026], [6.051, 2.852, 3.026], [6.051, 4.279, 1.009], [4.034, 0.0, 5.043], [4.034, 1.426, 7.06], [6.051, 2.852, 7.06], [6.051, 4.279, 5.043], [4.034, 5.705, 1.009], [4.034, 7.131, 3.026], [6.051, 8.558, 3.026], [6.051, 9.984, 1.009], [4.034, 5.705, 5.043], [4.034, 7.131, 7.06], [6.051, 8.558, 7.06], [6.051, 9.984, 5.043]]}, "structure_after_relaxing": {"cell_A": [[8.068, 0.0, 0.0], [0.0, 11.41, 0.0], [0.0, 0.0, 8.08]], "symbols": ["Ge", "Ge", "Ge", "Ge", "Ge", "Ge", "Ge", "Ge", "Ge", "Ge", "Ge", "Ge", "Ge", "Sn", "Ge", "Ge", "Ge", "Ge", "Ge", "Ge", "Ge", "Ge", "Ge", "Ge", "Ge", "Ge", "Ge", "Ge", "Ge", "Ge", "Ge", "Sn"], "positions_A": [[0.002, -0.001, 1.011], [0.017, 1.447, 3.017], [2.033, 2.853, 3.014], [2.03, 4.254, 1.026], [0.087, 0.076, 5.051], [0.018, 1.448, 7.085], [2.017, 2.876, 7.086], [2.031, 4.256, 5.033], [0.013, 5.606, 1.091], [0.017, 7.098, 3.01], [2.021, 8.558, 3.027], [2.035, 10.007, 1.023], [-0.001, 5.63, 4.963], [0.014, 7.112, 7.082], [2.1, 8.64, 7.067], [2.037, 10.016, 5.032], [4.033, 0.023, 1.03], [4.019, 1.45, 3.017], [6.036, 2.831, 3.03], [6.034, 4.253, 1.025], [3.953, 0.1, 5.037], [4.019, 1.451, 7.087], [6.052, 2.853, 7.069], [6.036, 4.255, 5.033], [4.014, 5.683, 1.011], [4.021, 7.106, 3.013], [6.053, 8.476, 2.946], [6.034, 10.0, 1.032], [4.033, 5.707, 5.048], [4.011, 7.114, 7.087], [5.957, 8.558, 7.164], [6.039, 10.002, 5.036]]}}, "superlattice_before_relaxing": {"cell_A": [[8.068, 0.0, 0.0], [0.0, 11.41, 0.0], [0.0, 0.0, 32.063]], "symbols": ["Cd", "S", "Mg", "S", "Mg", "S", "Mg", "S", "Mg", "S", "Mg", "S", "Mg", "S", "Mg", "S", "Mg", "S", "Mg", "S", "Mg", "S", "Mg", "S", "Mg", "S", "Mg", "S", "Mg", "S", "Mg", "S", "Cd", "S", "Mg", "S", "Mg", "S", "Mg", "S", "Mg", "S", "Mg", "S", "Mg", "S", "Mg", "S", "Mg", "S", "Mg", "S", "Mg", "S", "Mg", "S", "Mg", "S", "Mg", "S", "Mg", "S", "Mg", "S", "Ge", "Ge", "Ge", "Ge", "Ge", "Ge", "Ge", "Ge", "Ge", "Ge", "Ge", "Ge", "Ge", "Sn", "Ge", "Ge", "Ge", "Ge", "Ge", "Ge", "Ge", "Ge", "Ge", "Ge", "Ge", "Ge", "Ge", "Ge", "Ge", "Ge", "Ge", "Sn", "Ge", "Ge", "Ge", "Ge", "Ge", "Ge", "Ge", "Ge", "Ge", "Ge", "Ge", "Ge", "Ge", "Sn", "Ge", "Ge", "Ge", "Ge", "Ge", "Ge", "Ge", "Ge", "Ge", "Ge", "Ge", "Ge", "Ge", "Ge", "Ge", "Ge", "Ge", "Sn"], "positions_A": [[0.0, 11.388, 0.978], [0.001, 1.476, 3.029], [2.022, 2.855, 3.0], [2.015, 4.288, 1.005], [0.001, 11.396, 4.959], [0.001, 1.487, 6.889], [2.023, 2.869, 6.958], [2.019, 4.302, 4.971], [8.067, 5.697, 0.995], [0.0, 7.146, 2.975], [2.022, 8.544, 2.992], [2.081, 9.934, 0.983], [8.068, 5.702, 4.951], [0.0, 7.126, 6.949], [2.02, 8.522, 6.933], [2.02, 9.993, 4.97], [4.034, 0.004, 1.013], [4.034, 1.437, 3.0], [6.048, 2.854, 3.001], [6.05, 4.288, 1.007], [4.035, 0.001, 4.993], [4.035, 1.447, 6.974], [6.046, 2.869, 6.96], [6.049, 4.301, 4.972], [4.032, 5.697, 1.001], [4.032, 7.133, 2.984], [6.044, 8.54, 2.99], [5.987, 9.933, 0.983], [4.034, 5.697, 4.959], [4.034, 7.116, 6.949], [6.049, 8.523, 6.931], [6.05, 9.992, 4.967], [0.0, 11.388, 8.93], [0.001, 1.476, 10.981], [2.022, 2.855, 10.951], [2.015, 4.288, 8.957], [0.001, 11.396, 12.911], [0.001, 1.487, 14.841], [2.023, 2.869, 14.909], [2.019, 4.302, 12.922], [8.067, 5.697, 8.946], [0.0, 7.146, 10.926], [2.022, 8.544, 10.943], [2.081, 9.934, 8.935], [8.068, 5.702, 12.903], [0.0, 7.126, 14.9], [2.02, 8.522, 14.885], [2.02, 9.993, 12.921], [4.034, 0.004, 8.964], [4.034, 1.437, 10.952], [6.048, 2.854, 10.953], [6.05, 4.288, 8.959], [4.035, 0.001, 12.944], [4.035, 1.447, 14.926], [6.046, 2.869, 14.912], [6.049, 4.301, 12.923], [4.032, 5.697, 8.952], [4.032, 7.133, 10.936], [6.044, 8.54, 10.941], [5.987, 9.933, 8.934], [4.034, 5.697, 12.91], [4.034, 7.116, 14.901], [6.049, 8.523, 14.883], [6.05, 9.992, 12.918], [0.002, 11.409, 16.914], [0.017, 1.447, 18.919], [2.033, 2.853, 18.916], [2.03, 4.254, 16.928], [0.087, 0.076, 20.954], [0.018, 1.448, 22.988], [2.017, 2.876, 22.989], [2.031, 4.256, 20.936], [0.013, 5.606, 16.994], [0.017, 7.098, 18.913], [2.021, 8.558, 18.929], [2.035, 10.007, 16.926], [8.067, 5.63, 20.865], [0.014, 7.112, 22.985], [2.1, 8.64, 22.97], [2.037, 10.016, 20.935], [4.033, 0.023, 16.933], [4.019, 1.45, 18.92], [6.036, 2.831, 18.933], [6.034, 4.253, 16.928], [3.953, 0.1, 20.94], [4.019, 1.451, 22.989], [6.052, 2.853, 22.972], [6.036, 4.255, 20.936], [4.014, 5.683, 16.913], [4.021, 7.106, 18.916], [6.053, 8.476, 18.849], [6.034, 10.0, 16.935], [4.033, 5.707, 20.951], [4.011, 7.114, 22.989], [5.957, 8.558, 23.066], [6.039, 10.002, 20.939], [0.002, 11.409, 24.994], [0.017, 1.447, 26.999], [2.033, 2.853, 26.997], [2.03, 4.254, 25.008], [0.087, 0.076, 29.034], [0.018, 1.448, 31.068], [2.017, 2.876, 31.069], [2.031, 4.256, 29.016], [0.013, 5.606, 25.074], [0.017, 7.098, 26.993], [2.021, 8.558, 27.009], [2.035, 10.007, 25.006], [8.067, 5.63, 28.945], [0.014, 7.112, 31.065], [2.1, 8.64, 31.05], [2.037, 10.016, 29.015], [4.033, 0.023, 25.013], [4.019, 1.45, 27.0], [6.036, 2.831, 27.013], [6.034, 4.253, 25.008], [3.953, 0.1, 29.02], [4.019, 1.451, 31.069], [6.052, 2.853, 31.052], [6.036, 4.255, 29.016], [4.014, 5.683, 24.993], [4.021, 7.106, 26.996], [6.053, 8.476, 26.929], [6.034, 10.0, 25.015], [4.033, 5.707, 29.031], [4.011, 7.114, 31.069], [5.957, 8.558, 31.146], [6.039, 10.002, 29.019]]}, "superlattice_after_relaxing": {"cell_A": [[8.068, 0.0, 0.0], [0.0, 11.41, 0.0], [0.0, 0.0, 32.063]], "symbols": ["Cd", "S", "Mg", "S", "Mg", "S", "Mg", "S", "Mg", "S", "Mg", "S", "Mg", "S", "Mg", "S", "Mg", "S", "Mg", "S", "Mg", "S", "Mg", "S", "Mg", "S", "Mg", "S", "Mg", "S", "Mg", "S", "Cd", "S", "Mg", "S", "Mg", "S", "Mg", "S", "Mg", "S", "Mg", "S", "Mg", "S", "Mg", "S", "Mg", "S", "Mg", "S", "Mg", "S", "Mg", "S", "Mg", "S", "Mg", "S", "Mg", "S", "Mg", "S", "Ge", "Ge", "Ge", "Ge", "Ge", "Ge", "Ge", "Ge", "Ge", "Ge", "Ge", "Ge", "Ge", "Sn", "Ge", "Ge", "Ge", "Ge", "Ge", "Ge", "Ge", "Ge", "Ge", "Ge", "Ge", "Ge", "Ge", "Ge", "Ge", "Ge", "Ge", "Sn", "Ge", "Ge", "Ge", "Ge", "Ge", "Ge", "Ge", "Ge", "Ge", "Ge", "Ge", "Ge", "Ge", "Sn", "Ge", "Ge", "Ge", "Ge", "Ge", "Ge", "Ge", "Ge", "Ge", "Ge", "Ge", "Ge", "Ge", "Ge", "Ge", "Ge", "Ge", "Sn"], "positions_A": [[-0.005, 11.378, 0.88], [-0.008, 1.235, 3.131], [2.028, 2.551, 3.039], [2.045, 4.039, 1.059], [-0.001, 11.128, 5.021], [-0.0, 1.228, 6.943], [2.029, 2.595, 6.959], [2.022, 4.041, 4.985], [8.076, 5.389, 1.23], [0.0, 6.895, 3.144], [2.016, 8.287, 2.976], [2.065, 9.804, 1.003], [8.069, 5.426, 5.08], [0.001, 6.884, 7.031], [2.022, 8.274, 6.945], [2.015, 9.726, 4.97], [4.034, -0.143, 1.05], [4.036, 1.177, 3.101], [6.035, 2.569, 3.012], [6.019, 4.048, 1.007], [4.033, -0.288, 5.045], [4.033, 1.18, 7.003], [6.038, 2.597, 6.952], [6.043, 4.045, 4.974], [4.018, 5.521, 1.052], [4.031, 6.895, 3.072], [6.049, 8.276, 3.033], [6.0, 9.792, 1.085], [4.03, 5.439, 5.023], [4.032, 6.868, 6.998], [6.045, 8.268, 6.96], [6.051, 9.73, 5.002], [0.0, 11.143, 8.996], [0.001, 1.239, 11.049], [2.031, 2.597, 10.91], [2.019, 4.031, 8.938], [-0.0, 11.131, 12.967], [-0.001, 1.234, 14.938], [2.019, 2.655, 14.863], [2.023, 4.051, 12.86], [8.069, 5.429, 8.989], [0.002, 6.877, 10.962], [2.024, 8.268, 10.917], [2.082, 9.683, 8.937], [8.069, 5.421, 12.931], [-0.001, 6.954, 14.877], [2.014, 8.389, 14.879], [2.018, 9.754, 12.851], [4.033, -0.257, 8.979], [4.034, 1.184, 10.96], [6.038, 2.598, 10.914], [6.049, 4.031, 8.937], [4.036, -0.276, 12.931], [4.038, 1.231, 14.909], [6.053, 2.673, 14.886], [6.047, 4.05, 12.868], [4.033, 5.435, 8.979], [4.033, 6.86, 10.974], [6.045, 8.26, 10.904], [5.985, 9.686, 8.938], [4.035, 5.432, 12.961], [4.038, 6.965, 14.919], [6.057, 8.392, 14.839], [6.052, 9.757, 12.82], [0.003, 11.508, 17.058], [0.02, 1.749, 18.903], [2.028, 3.167, 18.89], [2.016, 4.4, 16.792], [0.087, 0.343, 20.919], [0.017, 1.723, 22.948], [2.017, 3.151, 22.983], [2.037, 4.525, 20.931], [0.017, 5.804, 16.982], [0.022, 7.4, 18.845], [2.023, 8.849, 18.954], [2.011, 10.1, 16.851], [8.067, 5.888, 20.787], [0.015, 7.38, 22.919], [2.102, 8.913, 22.975], [2.044, 10.294, 20.95], [4.034, 0.081, 17.029], [4.017, 1.745, 18.854], [6.042, 3.132, 18.923], [6.055, 4.412, 16.838], [3.956, 0.385, 20.884], [4.021, 1.729, 22.944], [6.055, 3.13, 22.974], [6.034, 4.519, 20.938], [4.02, 5.789, 17.02], [4.018, 7.395, 18.891], [6.05, 8.762, 18.822], [6.06, 10.114, 16.787], [4.037, 5.976, 20.918], [4.014, 7.39, 22.955], [5.96, 8.832, 23.065], [6.035, 10.27, 20.928], [0.003, 11.684, 24.945], [0.016, 1.718, 26.94], [2.033, 3.123, 27.0], [2.031, 4.531, 25.007], [0.088, 0.347, 28.956], [0.019, 1.65, 31.008], [2.046, 3.018, 30.937], [2.031, 4.577, 28.999], [0.014, 5.889, 25.034], [0.014, 7.381, 26.96], [2.021, 8.831, 27.011], [2.033, 10.282, 25.007], [8.063, 5.948, 28.935], [0.03, 7.165, 31.224], [2.081, 8.725, 30.933], [2.041, 10.297, 29.021], [4.033, 0.296, 24.963], [4.02, 1.715, 26.953], [6.036, 3.101, 27.01], [6.037, 4.533, 25.006], [3.955, 0.385, 28.979], [4.014, 1.566, 31.115], [6.021, 2.98, 30.899], [6.034, 4.569, 28.995], [4.016, 5.962, 24.957], [4.023, 7.388, 26.95], [6.052, 8.762, 26.95], [6.037, 10.276, 25.018], [4.035, 6.018, 28.987], [3.987, 7.22, 31.129], [5.966, 8.627, 31.083], [6.038, 10.274, 29.073]]}, "run_times": ["r²SCAN+rVV10 relaxation of a strained layer in VASP, 2 runs (32 atoms): 2,114 to 3,521 s each on 16 vCPUs (AMD EPYC).", "r²SCAN and HSE06 levels of a strained layer in VASP, 2 runs (32 atoms): 1,199 to 4,805 s each on 16 vCPUs (AMD EPYC).", "r²SCAN levels of a strained layer, without and with spin–orbit coupling, in VASP, 2 runs (32 atoms): 689 to 1,329 s each on 16 vCPUs (AMD EPYC, Intel Xeon).", "r²SCAN relaxation of the superlattice in VASP (128 atoms): 9,753 s on 60 vCPUs (AMD EPYC)."]}